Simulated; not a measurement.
{"formula": "CoNi3", "space_group": "Pm-3m", "property": "magnetocrystalline anisotropy and orbital moments", "method": {"name": "r²SCAN with spin–orbit coupling, by second variation with a local stand-in for r²SCAN's exchange–correlation kernel in the spins' response", "program": "dft", "known_error": "We haven't tested its orbital moments against measurements."}, "notes": ["Orbital moments are means over a site's atoms, within atomic spheres, in second variation, and positive where parallel to the atom's spin.", "The finest k-mesh has 864 points, with 37 empty bands and a smearing of 0.1 eV.", "The remaining notes are on the crystal's structure and ground state.", "r²SCAN puts the magnetic metals Cr, Fe and Co too low in energy beside many of their compounds, so one that has been made can seem unstable, most of all where that element is among its competing phases.", "r²SCAN can give a metal moments that are too large, or that the real one lacks, and can choose the wrong order."], "values": {"anisotropy_constant_MJ_per_m3": null, "spin_magnetisation_T": 1.13, "orbital_moments_μB": {"spins along a": {"Co": 0.095, "Ni": 0.048}}}, "measured": ["Measured on CoNi3 (alloy, Fm-3m): saturation moment per atom 0.9625 μB (magnetic induction).", "Measured on Co0.25Ni0.75 (alloy, fcc, Fm-3m): saturation moment per atom 0.876 μB (298 K)."], "structure": {"cell": {"a": 3.492}, "sites": [["Co", "1a", 0, 0, 0], ["Ni", "3c", 0, 0.5, 0.5]], "relaxed_in": "r²SCAN", "starting_structure": "a calculated one from the Materials Project"}, "ground_state": {"method": "r²SCAN", "program": "dft", "energy_above_hull_meV_per_atom": 29, "magnetic_order": "ferromagnetic"}, "notes_on_the_results": {"notes": ["Spin–orbit coupling is added to the collinear state by second variation. In r²SCAN the spin moments within atomic spheres are Co 1.96, Ni 0.83 μB.", "The crystal and its order are cubic, so to second order in the coupling no direction is favoured. The fourth-order constant that is left isn't calculated. In a metal it is usually some hundredths of a MJ/m³, but can be much more where an atom has a large orbital moment.", "The remaining notes are on the crystal's structure and ground state.", "Another structure of this formula, one built by analogy with a form of CoPt₃, in space group R-3m, lies 13 meV per atom below the crystal."]}, "run_times": {"this_property": ["r²SCAN single point with force-theorem magnetic anisotropy (4 atoms, 864 k-points, spin-polarised): 41 s on 4 vCPUs (Intel Xeon)."]}}